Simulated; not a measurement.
{"formula": "LaAuO", "space_group": "P4/nmm", "property": "point defect", "of": {"defect": "S on O's site"}, "method": {"name": "r²SCAN supercell at one k-point, searched from several starting structures in PBEsol, corrected for its size, and set against HSE06's band edges", "program": "VASP 6.6.1, with our DFT code for the band edges and the permittivity, and pydefect 0.10.1 for the correction"}, "notes": ["Charges from +2 to −2 were calculated, in a supercell of 48 atoms whose images lie 11.1 Å apart. There, at one mean-value k-point, away from Γ, VASP relaxed 16 defect structures with PBEsol, and then, with r²SCAN, the best at each charge that the defect held. A relaxation stops, often at its first step in the second functional, once it is predicted to gain under 4 meV more in the first or 8 meV in the second, and that gain is counted. One that runs out of steps may have up to 50 meV left. The size correction (after Kumagai and Oba) uses a static permittivity of 19 to 27 by axis.", "An electron that might trap itself beside it wasn't sought. Only the nearest neighbours are listed, so longer bonds may be left out."], "caution": "Some of these results are doubtful; see the notes after them.", "structure": {"origin_choice": 2, "cell": {"a": 4.05, "c": 7.562}, "sites": [["La", "2c", 0.25, 0.25, 0.1633], ["Au", "2c", 0.25, 0.25, 0.587], ["O", "2a", 0.75, 0.25, 0]], "relaxed_in": "r²SCAN", "starting_structure": "a calculated one, made by putting other elements into a structure from the Materials Project or the Crystallography Open Database and relaxing it with the learned potential PET-OMat"}, "values": {"stable_charges": null, "transition_levels": null, "formation_energy_with_fermi_level_at_valence_band_top_eV": null, "formation_energy_with_fermi_level_in_mid_gap_eV": null}, "ground_state": {"method": "r²SCAN", "program": "our DFT code", "energy_above_hull_meV_per_atom": 0, "magnetic_order": "none"}, "notes_on_the_results": {"notes": ["The perfect crystal gains by a distortion that a defect or a carrier set off in another calculation, so it is probably unstable at 0 K, and these numbers are for the undistorted form.", "The band edges are HSE06's, by our DFT code, 0.4 eV apart. Aligned by the mean electrostatic potential, HSE06's valence-band top lies 0.01 eV below r²SCAN's, and its conduction-band bottom 0.12 eV below r²SCAN's, whose gap is 0.49 eV with the supercell's settings. These values leave out spin–orbit coupling, which narrows the ground state's gap by 0.04 eV. Unless it is said below, a deep level stays put while those edges move, so its depth changes by that edge's shift.", "The defect's levels aren't settled, since at a charge of +2 the whole cell rearranged. Started from the same rearrangement, the perfect supercell gains nothing that matters in PBEsol, so the rearrangement is the defect's own, and reaches too far for this cell.", "The study goes on without counting those runs of the defect, so none of the numbers below is settled. The states that are counted give no level in the gap.", "At a charge of 0, it has 4 La at 2.63 Å and 4 O at 2.93 Å, where O had 4 La at 2.37 Å and 4 O at 2.86 Å.", "Formation energy, not settled: 3.02 eV with the Fermi level in mid-gap (3.02 eV at the valence-band top and 3.02 eV at the conduction-band bottom), under the conditions of growth that favour the defect most, with chemical potentials, counted from the elements at 0 K, of −3.53 eV for S and −4.77 eV for O, in equilibrium with solid LaAu₃ from our own calculations and solid La₂O₂S from the Materials Project.", "At a charge of +2 at least one starting structure didn't settle, or rearranged the whole cell, and is left out. Much of the conduction-band bottom lies on La, whose 4f levels r²SCAN misplaces, so the defect's levels are less sure than usual. Not every starting structure settled in the search for a distortion that traps a hole at a charge of 0, so a lower state at a charge of +1 may have been missed.", "These further numbers aren't settled. Another state at a charge of +2 isn't counted, since the whole cell rearranged. If it is counted, then by r²SCAN's own states, at +2 and 0, (+2/0) lies 0.08 eV below the conduction-band bottom. The formation energy in mid-gap is then 2.82 eV, under the conditions of growth that favour the defect most.", "The remaining notes are on the crystal's structure and ground state.", "In r²SCAN, a gap as narrow as this crystal's is often half the real one, or less."], "on_the_method": {"known_error": "This sort of defect wasn't checked systematically, but donors' levels deeper than 0.1 eV were 0.4 eV from measured ones on average, and anion vacancies' 0.6 eV; formation energies were 0.5 eV off for Schottky and Frenkel pairs, nearly all in halides, and a like calculation of neutral oxygen vacancies was 0.8 eV off."}}, "run_times": {"this_property": ["Our DFT code, r²SCAN single point (6 atoms, 64 k-points): 5 s on 4 vCPUs (Intel Xeon 6975P-C).", "Our DFT code, HSE06 single point with band energies (6 atoms, 128 k-points, bands at 3 k-points): 47 s on 16 vCPUs (AMD EPYC).", "Our DFT code, r²SCAN single point with band energies (6 atoms, 144 k-points, bands at 4 k-points): 7 s on 4 vCPUs (AMD EPYC).", "Our DFT code, r²SCAN DFPT Γ-point phonons, permittivity and Born charges with their ground state (6 atoms, 192 k-points, 1,183-point k-mesh for the density and further k-points of its own for the field's response): 78 s on 4 vCPUs (Intel Xeon 6975P-C).", "pydefect, finite-size charge corrections, 16 runs: 2 s each on 4 vCPUs, summing to 32 s.", "Its runs, timed or not, include those on the perfect crystal, and any on an element, but not those behind its hull of competing phases."]}}